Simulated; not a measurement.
{"material": "amorphous SiO₂/largely crystalline HfO₂ with an oxide layer of 75% Sn and 25% Sc", "family": "dipole layers between amorphous silica and largely crystalline hafnia", "design": {"dopant": "Sc", "codopant": "Sn", "share": 75}, "added_cations_1e14_per_cm2": {"Sc": 1.81, "Sn": 5.44}, "method": "Learned potentials made this structure. NEP89 quenched the two films, and PET-MAD relaxed them, and then, with every mass set to 25 u, melted the middle of the stack at 5000 K, held it at 3200 K for 4.5 ps, cooled it to 1400 K in 9 ps and then to 100 K, and relaxed it. r²SCAN at 500 eV (PAW, Γ point, dipole correction) then relaxed it for up to 12 steps, towards 0.12 eV/Å. Atoms tagged 0 stayed where the potentials put them, and those tagged 2 moved as one body. The undoped stacks' and crystalline oxides' values were calculated beforehand in the DFT code, with the same PAW files. A threshold shift is the vacuum step of a blank, which is the same stack with a layer of HfO₂, less this stack's.", "check_against_measurements": "This method missed its check: for six elements, differences between mean shifts were 0.32 V off, where 0.25 was allowed and predicting no change gives 0.44. That supports a large change's direction, and not its size. The other quantities are unchecked. Measured with Sc alone, in other stacks: −0.05 V for a whole film of its oxide, with fixed charge taken out (Adachi et al., ECS Transactions 11(4), 157, 2007). No measured shift was compared for Sn.", "limits": "There is no silicon channel, gate metal or fixed charge, and the layer was put at the interface by hand. The potentials have no explicit long-range electrostatics. PET-MAD's energies favour large dipoles more than r²SCAN's do, so it probably exaggerates differences between layers. The slab's free faces can set its gap. The melt's height is fixed by an assumed volume for each oxide, which the added thickness mostly repeats.", "note": "This is one small glass. Its step scatters from glass to glass by 0.6 to 1.2 V, depending on the layer, so only the mean of many is a prediction. A state's shares are as the DFT code divides it among the atoms, and another division would give other shares.", "zero_of_the_shifts": "The blank only adds HfO₂ to HfO₂, which should shift nothing, yet its vacuum step lies 0.26 ± 0.05 V from that of the stack with no layer, for an unknown cause. So the zero of these shifts is unsure by about that much, and those from the blank were mostly more negative than the measured ones. This layer's mean shift is negative from the blank and positive from the stack with no layer, so the calculation doesn't show which way it moves a threshold.", "threshold_shift_of_all_cells_V": {"mean": -0.063, "standard_error": 0.071, "cells": 120, "mean_from_the_stack_with_no_layer": 0.221}, "r2SCAN": {"vacuum_step_hafnia_less_silica_eV": -1.174, "slab_gap_eV": 3.204, "highest_filled_state_shares": {"O": 0.95, "Si": 0.0, "Hf": 0.04, "Sn": 0.01, "Sc": 0.0}, "lowest_empty_state_shares": {"O": 0.58, "Si": 0.01, "Hf": 0.05, "Sn": 0.35, "Sc": 0.01}, "threshold_shift_V": -0.434, "largest_force_left_eV_per_angstrom": 0.098, "dopants": {"Sc": {"effective_coordination_number": 5.04, "oxygen_bond_angstrom": 2.083, "share_of_its_oxygens_on_Si": 0.09, "share_of_its_oxygens_on_Hf": 0.91}, "Sn": {"effective_coordination_number": 5.18, "oxygen_bond_angstrom": 2.042, "share_of_its_oxygens_on_Si": 0.21, "share_of_its_oxygens_on_Hf": 0.75}}, "Si_O_Si_bridges": 44, "oxygens_on_one_Si": 8, "O_O_bonds": 0}, "structure_from_the_learned_potentials": {"cell_angstrom": [10.5, 10.5, 29.0], "elements": "O O O Si O Si O Si O O O Si Si O Si O Si O O Si O O O Si Si O O O Si Si O Si O Si O Si O Si O Si O O Si O Si O O O O Si O O O O O O O O O O Si O Si O Si O O O O O Si O Hf Hf O Hf O O O O O O Hf O Hf Hf O Hf O Hf O O O O O Hf Hf Hf O O Hf O Hf O O O O Hf Hf O O O Hf O O O Hf O O Hf O O O Hf O O O O O O Hf O Hf O O O Hf O O Hf O O Hf O O O O O Sn Sn O Sc Sn O O Sc O O O O O Sn O Sn O Sn O", "tags": "11101001101000111110100100000011100101010110010010110101001111001000111022211212212212111122111211121212112121212212112221222121211121221212122111111111111111111111111", "positions_angstrom": [[2.263, 5.574, 9.669], [3.447, 2.141, 11.506], [4.719, 0.396, 9.831], [3.048, 6.274, 8.416], [6.015, 5.398, 9.522], [3.704, 4.766, 5.951], [3.866, 1.414, 7.461], [3.387, 0.736, 10.678], [9.852, 10.349, 12.877], [5.513, 8.206, 5.336], [5.278, 5.616, 11.925], [8.765, 9.824, 6.269], [5.03, 0.634, 8.278], [2.208, 0.648, 5.512], [2.417, 8.588, 11.464], [4.196, 7.14, 15.171], [5.644, 6.942, 9.017], [5.695, 7.903, 13.146], [8.222, 1.527, 9.837], [8.962, 6.721, 6.46], [9.382, 7.402, 12.85], [8.94, 5.704, 7.74], [10.147, 10.12, 5.424], [9.314, 6.008, 12.064], [7.987, 1.631, 8.256], [7.657, 6.452, 5.49], [0.04, 3.918, 8.897], [5.44, 9.821, 7.387], [5.764, 9.775, 5.78], [8.961, 4.293, 8.536], [3.119, 10.046, 11.721], [5.757, 7.371, 14.7], [2.241, 0.777, 9.513], [3.611, 1.467, 5.861], [2.461, 5.691, 5.348], [5.152, 7.246, 11.778], [8.666, 0.412, 7.459], [8.073, 2.747, 10.878], [1.766, 6.825, 7.595], [1.18, 10.08, 9.212], [6.324, 6.992, 7.534], [8.285, 4.114, 9.97], [2.098, 2.762, 12.18], [6.371, 1.542, 8.328], [6.106, 6.777, 5.928], [9.246, 2.207, 11.851], [8.414, 3.063, 7.606], [5.112, 5.533, 5.525], [1.697, 8.727, 9.965], [1.471, 6.856, 5.986], [5.962, 7.764, 10.4], [10.427, 0.152, 10.187], [4.819, 0.511, 5.184], [10.336, 5.832, 10.781], [8.879, 8.308, 6.865], [2.143, 3.463, 13.632], [3.632, 4.993, 7.572], [3.628, 3.132, 5.538], [1.443, 8.216, 12.63], [9.769, 4.894, 13.173], [10.206, 0.852, 11.665], [3.605, 7.507, 11.444], [1.202, 9.896, 5.931], [1.726, 8.403, 5.451], [6.507, 4.974, 11.074], [1.096, 9.805, 7.535], [4.09, 7.516, 8.614], [7.354, 10.024, 5.452], [6.68, 3.352, 11.484], [1.353, 3.708, 11.137], [0.882, 4.798, 10.059], [10.402, 6.494, 5.718], [4.155, 9.39, 23.382], [9.412, 9.385, 23.394], [5.302, 0.637, 23.816], [3.224, 9.462, 19.687], [1.782, 4.225, 19.991], [0.376, 2.385, 21.997], [10.094, 2.415, 14.812], [5.628, 5.889, 21.997], [5.298, 4.139, 23.811], [1.12, 1.435, 12.356], [4.151, 5.886, 23.381], [8.158, 2.385, 21.811], [5.741, 7.606, 18.53], [1.493, 0.637, 22.279], [7.141, 4.252, 20.251], [0.488, 7.746, 18.544], [9.571, 4.062, 19.684], [8.382, 5.847, 19.724], [0.379, 9.386, 21.998], [8.153, 5.888, 21.81], [1.783, 0.673, 20.168], [9.856, 6.024, 18.2], [4.292, 4.086, 19.372], [1.488, 7.635, 22.275], [5.661, 4.127, 17.684], [3.086, 2.43, 19.652], [6.947, 7.486, 20.173], [2.862, 0.641, 23.754], [8.176, 9.214, 16.343], [0.055, 7.631, 23.809], [3.132, 5.854, 19.601], [5.298, 7.637, 23.812], [4.239, 7.597, 19.906], [7.006, 0.472, 20.055], [8.116, 0.637, 23.772], [0.473, 4.257, 14.552], [4.152, 2.386, 23.384], [4.512, 6.072, 17.832], [2.901, 5.883, 21.792], [1.811, 9.393, 18.292], [1.489, 4.135, 22.276], [2.907, 9.398, 21.794], [6.686, 2.553, 18.558], [5.633, 9.39, 22.002], [8.315, 2.457, 19.731], [9.752, 4.478, 16.225], [2.858, 4.138, 23.75], [9.41, 2.382, 23.393], [0.373, 5.884, 21.993], [9.545, 7.7, 20.002], [8.113, 7.637, 23.767], [6.743, 4.137, 22.293], [0.055, 4.134, 23.811], [7.19, 3.676, 16.253], [2.905, 2.384, 21.793], [1.745, 2.308, 18.088], [2.859, 7.639, 23.744], [9.533, 0.699, 19.906], [8.485, 9.435, 19.738], [7.107, 0.63, 16.838], [9.407, 5.883, 23.392], [4.786, 9.405, 18.224], [8.112, 4.136, 23.767], [8.162, 9.394, 21.811], [0.283, 4.162, 18.002], [0.059, 0.634, 23.814], [1.722, 7.542, 20.14], [6.747, 0.638, 22.296], [4.255, 4.158, 16.117], [5.632, 2.387, 22.003], [6.742, 7.638, 22.294], [0.853, 9.277, 15.247], [1.358, 6.194, 14.892], [9.592, 2.31, 17.856], [6.445, 8.541, 15.618], [6.667, 6.063, 14.942], [2.963, 2.533, 16.262], [3.051, 5.882, 16.136], [9.779, 9.402, 18.021], [0.529, 0.58, 18.554], [0.415, 0.544, 14.472], [9.145, 0.297, 15.558], [7.776, 5.835, 11.624], [8.155, 5.743, 16.146], [7.344, 8.855, 18.148], [2.192, 1.067, 15.304], [7.078, 5.846, 17.999], [4.389, 2.09, 17.607], [1.736, 4.134, 16.329], [8.454, 2.128, 16.172], [1.936, 6.217, 17.888], [5.772, 0.702, 18.37], [4.279, 0.777, 19.837], [0.282, 7.782, 14.163], [9.187, 7.54, 15.74]]}, "structure_after_r2SCAN": {"cell_angstrom": [10.5, 10.5, 29.0], "elements": "O O O Si O Si O Si O O O Si Si O Si O Si O O Si O O O Si Si O O O Si Si O Si O Si O Si O Si O Si O O Si O Si O O O O Si O O O O O O O O O O Si O Si O Si O O O O O Si O Hf Hf O Hf O O O O O O Hf O Hf Hf O Hf O Hf O O O O O Hf Hf Hf O O Hf O Hf O O O O Hf Hf O O O Hf O O O Hf O O Hf O O O Hf O O O O O O Hf O Hf O O O Hf O O Hf O O Hf O O O O O Sn Sn O Sc Sn O O Sc O O O O O Sn O Sn O Sn O", "tags": "11101001101000111110100100000011100101010110010010110101001111001000111022211212212212111122111211121212112121212212112221222121211121221212122111111111111111111111111", "positions_angstrom": [[2.26, 5.569, 9.664], [3.422, 2.215, 11.45], [4.715, 0.411, 9.83], [3.048, 6.274, 8.416], [5.898, 5.399, 9.505], [3.704, 4.766, 5.951], [3.866, 1.414, 7.461], [3.38, 0.788, 10.649], [9.755, 10.373, 12.651], [5.513, 8.206, 5.336], [5.191, 5.704, 11.916], [8.765, 9.824, 6.269], [5.03, 0.634, 8.278], [2.208, 0.648, 5.512], [2.384, 8.693, 11.476], [3.901, 7.189, 14.849], [5.625, 6.955, 9.0], [5.627, 8.03, 13.099], [8.159, 1.556, 9.855], [8.962, 6.721, 6.46], [9.332, 7.554, 12.524], [8.94, 5.704, 7.74], [10.147, 10.12, 5.424], [9.204, 6.105, 11.874], [7.987, 1.631, 8.256], [7.657, 6.452, 5.49], [0.04, 3.918, 8.897], [5.44, 9.821, 7.387], [5.764, 9.775, 5.78], [8.961, 4.293, 8.536], [3.133, 10.126, 11.72], [5.505, 7.334, 14.587], [2.238, 0.822, 9.489], [3.611, 1.467, 5.861], [2.461, 5.691, 5.348], [5.094, 7.336, 11.736], [8.666, 0.412, 7.459], [8.014, 2.807, 10.863], [1.766, 6.825, 7.595], [1.166, 10.138, 9.175], [6.324, 6.992, 7.534], [8.251, 4.141, 9.945], [2.056, 2.762, 12.14], [6.371, 1.542, 8.328], [6.106, 6.777, 5.928], [9.233, 2.308, 11.799], [8.414, 3.063, 7.606], [5.112, 5.533, 5.525], [1.649, 8.814, 9.992], [1.471, 6.856, 5.986], [5.929, 7.805, 10.367], [10.374, 0.268, 10.019], [4.819, 0.511, 5.184], [10.271, 5.878, 10.646], [8.879, 8.308, 6.865], [2.086, 3.349, 13.657], [3.632, 4.993, 7.572], [3.628, 3.132, 5.538], [1.433, 8.418, 12.687], [9.556, 5.022, 13.043], [10.143, 0.925, 11.507], [3.542, 7.582, 11.416], [1.202, 9.896, 5.931], [1.726, 8.403, 5.451], [6.39, 5.029, 11.058], [1.096, 9.805, 7.535], [4.09, 7.516, 8.614], [7.354, 10.024, 5.452], [6.628, 3.422, 11.484], [1.296, 3.838, 11.239], [0.862, 4.828, 10.039], [10.402, 6.494, 5.718], [3.985, 9.433, 23.051], [9.242, 9.428, 23.063], [5.132, 0.68, 23.485], [3.045, 9.5, 19.357], [1.589, 4.287, 19.644], [0.206, 2.428, 21.667], [9.948, 2.406, 14.636], [5.457, 5.932, 21.666], [5.128, 4.183, 23.48], [1.075, 1.445, 12.197], [3.981, 5.93, 23.05], [7.988, 2.429, 21.48], [5.585, 7.679, 18.094], [1.323, 0.68, 21.949], [6.957, 4.282, 19.919], [0.318, 7.775, 18.245], [9.378, 4.057, 19.401], [8.188, 5.888, 19.397], [0.208, 9.43, 21.668], [7.983, 5.932, 21.48], [1.608, 0.717, 19.838], [9.729, 6.035, 17.952], [4.094, 4.126, 19.01], [1.318, 7.679, 21.945], [5.441, 4.154, 17.3], [2.876, 2.481, 19.318], [6.759, 7.495, 19.808], [2.692, 0.685, 23.424], [8.047, 9.216, 16.123], [-0.115, 7.675, 23.478], [2.98, 5.916, 19.273], [5.127, 7.681, 23.482], [4.077, 7.641, 19.502], [6.826, 0.557, 19.739], [7.946, 0.681, 23.442], [0.262, 4.269, 14.369], [3.982, 2.43, 23.053], [4.356, 6.085, 17.453], [2.731, 5.927, 21.462], [1.611, 9.434, 17.992], [1.319, 4.178, 21.946], [2.737, 9.441, 21.463], [6.479, 2.594, 18.194], [5.463, 9.433, 21.672], [8.089, 2.483, 19.404], [9.561, 4.532, 15.954], [2.688, 4.182, 23.419], [9.24, 2.426, 23.063], [0.203, 5.927, 21.663], [9.374, 7.767, 19.686], [7.942, 7.681, 23.436], [6.573, 4.181, 21.962], [-0.115, 4.177, 23.481], [6.985, 3.668, 15.872], [2.735, 2.428, 21.462], [1.511, 2.35, 17.791], [2.689, 7.682, 23.414], [9.369, 0.739, 19.563], [8.323, 9.499, 19.449], [6.866, 0.615, 16.505], [9.237, 5.926, 23.062], [4.576, 9.479, 17.898], [7.942, 4.18, 23.436], [7.992, 9.438, 21.48], [0.072, 4.13, 17.761], [-0.111, 0.678, 23.483], [1.562, 7.589, 19.828], [6.577, 0.682, 21.966], [4.046, 4.192, 15.726], [5.462, 2.431, 21.672], [6.572, 7.682, 21.963], [0.443, 9.258, 15.195], [1.168, 6.194, 14.628], [9.34, 2.328, 17.523], [6.172, 8.258, 15.778], [6.321, 5.955, 14.673], [2.756, 2.584, 15.848], [2.851, 5.902, 15.858], [9.567, 9.424, 17.648], [0.366, 0.617, 18.212], [0.205, 0.517, 14.31], [8.8, 0.303, 15.145], [7.664, 5.941, 11.468], [7.896, 5.717, 15.789], [7.149, 9.003, 17.91], [1.93, 0.965, 15.236], [6.924, 5.84, 17.652], [4.183, 2.149, 17.212], [1.552, 4.185, 16.114], [8.188, 2.104, 15.861], [1.812, 6.362, 17.574], [5.557, 0.757, 18.041], [4.09, 0.849, 19.496], [0.09, 7.789, 13.99], [8.897, 7.504, 15.381]]}, "run_times": ["melt and quench of 2 cells with the learned potential PET-MAD, 64 runs (167 atoms): 2,119 to 5,516 s each on 4 vCPUs (AMD EPYC, Intel Xeon).", "r²SCAN relaxation, 127 runs (167 atoms): 116 to 1,240 s each on 16 vCPUs (AMD EPYC, Intel Xeon).", "HSE06 single point, 4 runs (167 atoms): 439 to 842 s each on 16 vCPUs (AMD EPYC, Intel Xeon)."]}